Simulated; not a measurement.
{"formula": "ScPdSb", "space_group": "F-43m", "property": "spin–orbit splittings at the band edges", "method": {"name": "r²SCAN with spin–orbit coupling", "program": "dft", "known_error": "In our tests on 11 semiconductors with no atom heavier than tellurium, r²SCAN's split-off energies were typically 5% under the measured ones (in Carrier and Wei, arXiv:cond-mat/0403409), while its gaps are usually too narrow, and its spin splittings have had only one test against measurement (Sakano et al., arXiv:1205.3005)."}, "notes": ["The bands, and so the gap, were made self-consistent with spin–orbit coupling, with no atom moved.", "Coordinates of k are in the reciprocal axes of the conventional cell."], "caution": "The crystal's structure or ground state is in some doubt; see the notes after the results.", "structure": {"cell": {"a": 6.342}, "sites": [["Sc", "4a", 0, 0, 0], ["Pd", "4c", 0.25, 0.25, 0.25], ["Sb", "4b", 0.5, 0.5, 0.5]], "relaxed_in": "r²SCAN", "starting_structure": "a calculated one from the Materials Project"}, "values": {"r²SCAN_gap_without_the_coupling_eV": 0.33, "r²SCAN_gap_with_the_coupling_eV": 0.27, "valence_top_at": "Γ", "conduction_bottom_at": "near k = (1, 0.01, 0.01)", "valence_split_off_energy_eV": 0.21, "valence_spin_splitting_meV": 0, "conduction_spin_splitting_meV": 4, "conduction_spin_splitting_coefficient_α_eV_Å": 0.17}, "measured": ["Measured: band gap 0.23 eV."], "ground_state": {"method": "r²SCAN", "program": "dft", "energy_above_hull_meV_per_atom": 0, "magnetic_order": "none"}, "notes_on_the_results": {"notes": ["Without the coupling, the valence edge at Γ is a threefold level. With it, the edge there is fourfold, counting spins, and a twofold level lies 213 meV lower, which is the split-off energy.", "Without the coupling, the conduction edge isn't a threefold level that lies clear of the other bands, so it gets no split-off energy.", "Spins at the valence edge: the band's two branches lie within 1 meV of each other. At Γ the level is fourfold, or nearly, so no one Rashba coefficient describes it.", "Spins at the conduction edge: the band's two branches lie 3.8 meV apart. The edge lies 0.012 Å⁻¹ from X, where time reversal makes them meet, and 1.0 meV lower than the band there. Near X they part by 2αk, with a linear coefficient α of 0.17 eV Å across [1 0 0] and next to nothing along it. The spins turn the opposite way to k as k goes round the point, in Dresselhaus's pattern. Their component along any one axis makes up at most 50% of their squared length, with each direction of k weighted by its splitting squared. The points that are equivalent to it, or nearly, have other axes, and over them all the share is 33%.", "The remaining notes are on the crystal's structure and ground state.", "Without spin–orbit coupling, a narrow gap in r²SCAN of a compound of Sb, Te, Hg or Tl can be too wide as well as too narrow."]}, "run_times": {"this_property": ["r²SCAN+SOC single point with band energies (3 atoms, 6×6×6 k-mesh, with a search for the band edges): 25 s on 4 vCPUs (Intel Xeon)."]}}